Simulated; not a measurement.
{"capacitor": "A film of polar (Pca2₁) Hf₀.₅Zr₀.₅O₂ (001), 8 cation planes thick, at the polar bulk's lattice, between Mo(110) electrodes, with W in place of the metal of the electrode's first plane at the top face", "model": "It's a periodic stack at 0 K, which starts as one domain with abrupt, coherent interfaces, though the search may move their outermost anions. One slab of the electrode joins the film's top to the next image's bottom, which shorts the capacitor. The cell's area is 79.2 Å², each plane has 6 of the film's cations, and the electrodes are strained onto it. The alloy is one ordered arrangement, with the same composition in every layer, so its gap can differ from a random alloy's. Unless a change is named, the film starts stoichiometric, with each face ending in half of a plane of O, one for each outermost cation. Polarisation is counted from the cubic fluorite's, with every O kept between its two planes of cations.", "method": "Plane-wave PAW DFT in VASP 6.6.1 at 520 eV, with 2 irreducible k-points, Gaussian smearing of 0.15 eV and no spin. For each face the learned potential PET-MAD proposed structures, from a basin-hopping search of the registry and the outermost atoms' places, at one orientation of the electrode. Where it found several low ones, they were ranked by three DFT steps each, in a film of 6 cation planes whose middle was held as in the bulk. The whole stack's atoms and its third cell vector were then relaxed in r²SCAN+rVV10, with PET-MAD proposing the steps. Every other method is a single point on that structure. A barrier is the distance from the Fermi level to the film's band edge, extrapolated to its outermost cations along the straight line of the electrostatic potential at its middle's atoms, whose slope is the field. In a polar (001) fluorite that line is fitted with a tail from each face, which falls to 31% a plane, so its field is the one that the middle would have without the faces' distortions. r²SCAN+rVV10's edges are those of a crystal that repeats the film's middle, on a Γ-centred mesh and without spin–orbit coupling. Each other method's edges are those, moved by its difference from r²SCAN+rVV10 in the bulk. r²SCAN+rVV10, PBEsol, LDA and RPBE, whose gaps are too small, are each self-consistent in the whole stack, as is TASK, whose gap is wider. The values with HSE06's edges keep r²SCAN+rVV10's potential and Fermi level in the stack. The polarisation is the Berry phase of the crystal that repeats the middle, and the displacement field adds the electrons' response to the film's field, by PBEsol's optical permittivity. A layer's offset is null where it lacks a fifth or more of the bulk's anions. A contact is a pair within 1.2 times the sum of its covalent radii, and isn't a bond where anions lie between two metals.", "known_errors": "These ideal interfaces miss our marks against measured ones, which are rough, oxidised and full of defects. Our 52 barriers with HSE06's edges are a mean of 0.6 eV (28%) off, counting three that we couldn't calculate as wholly wrong, and their changes between electrodes 0.47 eV (94%), with 71% of signs right. In GaN the Fermi level always came out too near the valence band, by up to 1.2 eV. In our own tests, HSE06 in the whole stack differed from its edges alone by a mean of 0.15 eV, and by up to 0.7 (25%). An electrode twice as thick moved two stacks' barriers by up to 0.07 eV (3%), and Quantum ESPRESSO matched VASP's PBEsol barriers to a mean of 0.01 eV (under 1%). The barriers' changes on switching also miss our mark. Eight are a mean of 0.7 eV (130%) from measured ones, which is worse than guessing no change. SrRuO₃'s screening length on BaTiO₃ is 2.1 and 3.4 times two measured ones. An electrode twice as thick moved two stacks' changes by 0.05 eV (14 and 10%). The four built-in voltages that we checked against measurements were a mean of 1.3 V (about 190%) off, and two had the wrong sign. These energies have no measured values to be checked against. Faces of nearly the same energy can have very different barriers, and the search can miss a lower one. Between HfO₂, Hf₀.₅Zr₀.₅O₂ and ZrO₂ on one electrode, beyond the usual shift between those films, 30% of the barriers differed by over 0.25 eV (14% of their mean), and the worst by 2.5 eV, which can reverse the change on switching. So such a difference may come from the face that was found, and not from the film or electrode.", "numerical_checks": {"polarised_upwards": "The relaxation took 4 DFT points, and left a largest force of 0.051 eV/Å. With the faces' tails fitted, r²SCAN+rVV10's voltage across the film, as the top's barrier less the bottom's, is 0.43 V, where a plain line gives 0.22. A single point with spin ended with no moment over 0.05 µB. A finer k-mesh moves PBEsol's barriers by up to 0.025 eV (0.6% of its gap), and the voltage across the film from 0.410 to 0.418 V (by 2%).", "polarised_downwards": "The relaxation took 5 DFT points, and left a largest force of 0.032 eV/Å. With the faces' tails fitted, r²SCAN+rVV10's voltage across the film, as the top's barrier less the bottom's, is -0.07 V, where a plain line gives 0.03. A single point with spin ended with no moment over 0.05 µB. A finer k-mesh moves PBEsol's barriers by up to 0.015 eV (0.4% of its gap), and the voltage across the film from -0.081 to -0.080 V (by 1%)."}, "the_film's_bulk": {"lattice": "stress-free", "atoms_in_its_cell": 12, "that_cell's_r²SCAN+rVV10_edges_A": [5.245, 5.035, 5.057], "angles_deg": [90.0, 90.0, 90.0], "gaps_eV": {"r²SCAN+rVV10": 4.59, "PBEsol": 4.03, "LDA": 3.97, "RPBE": 4.14, "TASK": 5.33, "HSE06": 5.75}, "the_polar_phase's_r²SCAN+rVV10_polarisation_across_the_film_uC_per_cm2": 54.7, "its_PBEsol_optical_permittivity": 5.22}, "the_electrodes": {"crystal": "bcc Mo", "face": "Mo(110)", "r²SCAN+rVV10_bulk_a_b_c_A": [3.14, 3.14, 3.14], "principal_strains_to_fit_the_film_percent": [2.6, 0.7], "atomic_planes": 5, "atoms_in_its_first_plane": {"Mo": 11}}, "on_switching": {"about": "Each polarity has its own lowest interfaces, so these include any change in their bonding or registry, which a real electrode may not follow. The effective screening length is ε₀ times the barrier's change over the displacement field's, and is negative where that bonding outweighs the imperfect screening.", "the_bottom_electrode": {"electron_barrier_with_the_polarisation_pointing_away_less_towards_it_eV": {"r²SCAN+rVV10": -0.02, "PBEsol": -0.04, "LDA": -0.04, "RPBE": -0.04, "TASK": -0.02, "the_methods_agree_in_sign": "too close to tell", "PBEsol_on_a_finer_k-mesh": -0.04}, "r²SCAN+rVV10_effective_screening_length_A": -0.001}, "the_top_electrode": {"electron_barrier_with_the_polarisation_pointing_away_less_towards_it_eV": {"r²SCAN+rVV10": -0.49, "PBEsol": -0.45, "LDA": -0.45, "RPBE": -0.46, "TASK": -0.53, "the_methods_agree_in_sign": "yes", "PBEsol_on_a_finer_k-mesh": -0.46}, "r²SCAN+rVV10_effective_screening_length_A": -0.038}, "built-in_voltage_as_the_top's_electron_barrier_less_the_bottom's_interpolated_to_no_displacement_field_V": {"r²SCAN+rVV10": 0.17, "PBEsol": 0.16, "LDA": 0.16, "RPBE": 0.16, "TASK": 0.19, "the_methods_agree_in_sign": "yes"}, "mean_of_the_two_electron_barriers_upwards_less_downwards_eV": {"r²SCAN+rVV10": 0.23, "PBEsol": 0.2, "LDA": 0.21, "RPBE": 0.21, "TASK": 0.25, "the_methods_agree_in_sign": "yes"}, "energy_polarised_upwards_less_downwards_J_per_m2": {"r²SCAN+rVV10": -0.23, "PBEsol": -0.2, "LDA": -0.18, "RPBE": -0.23, "the_methods_agree_in_sign": "yes", "PBEsol_on_a_finer_k-mesh": -0.2}, "r²SCAN+rVV10_voltage_on_the_top_electrode_that_would_make_both_equally_stable_to_first_order_V": 0.2}, "what_the_change_does": {"about": "These are against the same capacitor with no change. The changed face was searched afresh, so they include any change in its reconstruction or registry, which can outweigh a small change's own effect.", "without_the_change": "It stays polar, with 98% of the bulk's polarisation across its middle.", "polarised_upwards": {"outcome": "It stays polar, with 105% of the bulk's polarisation across its middle.", "shift_of_the_top's_electron_barrier_eV": {"r²SCAN+rVV10": 0.51, "PBEsol": 0.47, "LDA": 0.47, "RPBE": 0.47, "TASK": 0.55, "the_methods_agree_in_sign": "yes"}}, "polarised_downwards": {"outcome": "It stays polar, with 101% of the bulk's polarisation across its middle.", "shift_of_the_top's_electron_barrier_eV": {"r²SCAN+rVV10": -0.05, "PBEsol": -0.05, "LDA": -0.05, "RPBE": -0.06, "TASK": -0.06, "the_methods_agree_in_sign": "too close to tell"}}}, "polarised_upwards": {"outcome": "It stays polar, with 105% of the bulk's polarisation across its middle.", "between_the_outermost_cation_planes_A": 17.61, "barriers_at_the_bottom_and_top_eV": {"HSE06's edges on r²SCAN+rVV10's line-up": {"for_electrons": [2.0, 2.43], "for_holes": [3.78, 3.35]}, "r²SCAN+rVV10": {"for_electrons": [1.57, 2.0], "for_holes": [3.04, 2.61]}, "PBEsol": {"for_electrons": [1.32, 1.73], "for_holes": [2.73, 2.32]}, "LDA": {"for_electrons": [1.27, 1.67], "for_holes": [2.73, 2.32]}, "RPBE": {"for_electrons": [1.38, 1.8], "for_holes": [2.78, 2.36]}, "TASK": {"for_electrons": [1.89, 2.36], "for_holes": [3.46, 2.99]}, "PBEsol_on_a_finer_k-mesh": {"for_electrons": [1.33, 1.75], "for_holes": [2.71, 2.3]}}, "upward_field_in_the_film_MV_per_cm": {"r²SCAN+rVV10": 2.4, "PBEsol": 2.3, "LDA": 2.3, "RPBE": 2.4, "TASK": 2.7}, "r²SCAN+rVV10_in_the_middle": {"upward_polarisation_of_its_structure_at_no_field_uC_per_cm2": 57.6, "upward_displacement_field_uC_per_cm2": 58.7, "strain_across_the_film_percent": -0.2}, "r²SCAN+rVV10_cation_planes_from_the_bottom": {"height_A": [0.0, 2.5, 5.04, 7.56, 10.09, 12.61, 15.12, 17.61], "cations'_offset_above_their_layer's_anions_A": [null, 0.29, 0.3, 0.3, 0.31, 0.31, 0.31, null], "that_offset_in_the_bulk_A": [0.29, 0.29, 0.29, 0.29, 0.29, 0.29, 0.29, 0.29], "states_at_the_Fermi_level_per_eV_and_cation": [0.095, 0.0055, 0.00027, 2.3e-05, 4.8e-05, 0.00063, 0.0087, 0.2], "cations'_mean_Bader_charge_e": [2.46, 2.67, 2.67, 2.67, 2.67, 2.67, 2.66, 2.3]}, "r²SCAN+rVV10_interfaces": {"bottom": {"outermost_cations_to_the_electrode's_first_plane_A": 2.8, "that_plane's_buckling_A": 0.27, "outermost_non-metals'_heights_beyond_those_cations_A": {"O": [1.16, 1.19, 1.23, 1.36, 1.37, 1.49]}, "contacts_from_the_film_to_the_electrode": [{"pair": "O–Mo", "per_nm2": 18.9, "shortest_and_mean_A": [2.07, 2.18]}, {"pair": "Hf–Mo", "per_nm2": 12.6, "shortest_and_mean_A": [2.95, 3.42]}, {"pair": "Zr–Mo", "per_nm2": 13.9, "shortest_and_mean_A": [2.95, 3.42]}], "Bader_charge_of_the_electrode's_nearer_half_e_per_nm2": 3.09, "outermost_non-metals'_mean_Bader_charges_e": {"O": -1.24}, "search": "PET-MAD relaxed 192 structures, and DFT tried 4. In J/m² over the chosen one they had 0.00, 0.04, 0.14, 0.15 in r²SCAN+rVV10, roughly, and 0.00, 0.05, 0.10, 0.11 on PET-MAD."}, "top": {"outermost_cations_to_the_electrode's_first_plane_A": 2.56, "that_plane's_buckling_A": 0.34, "outermost_non-metals'_heights_beyond_those_cations_A": {"O": [0.31, 0.35, 0.42, 0.45, 0.53, 0.9]}, "contacts_from_the_film_to_the_electrode": [{"pair": "O–W", "per_nm2": 8.8, "shortest_and_mean_A": [2.02, 2.09]}, {"pair": "Zr–W", "per_nm2": 15.1, "shortest_and_mean_A": [2.82, 3.26]}, {"pair": "Hf–W", "per_nm2": 15.1, "shortest_and_mean_A": [2.85, 3.31]}], "Bader_charge_of_the_electrode's_nearer_half_e_per_nm2": -0.13, "outermost_non-metals'_mean_Bader_charges_e": {"O": -1.26}, "search": "PET-MAD relaxed 192 structures, and DFT tried 4. In J/m² over the chosen one they had 0.00, 0.08, 0.10, 0.09 in r²SCAN+rVV10, roughly, and 0.00, 0.08, 0.09, 0.10 on PET-MAD."}}, "r²SCAN+rVV10_structure": {"formula": "O96Hf24Zr24W11Mo44", "cell_A": [[5.245, 0.0, 0.0], [0.005, 15.105, 0.0], [2.532, -2.831, 31.669]], "only_these_atoms_are_printed": "those from 0.7 Å inside the outermost cations' planes to 3.7 Å outside", "atoms_x_y_z_A": "Mo 3.40 13.16 -2.95; Mo 0.67 14.70 -2.93; Mo 2.10 6.35 -2.91; Mo 4.92 5.04 -2.85; Mo 3.88 10.61 -2.85; Mo 2.44 3.54 -2.75; Mo 0.95 11.88 -2.74; Mo 1.53 9.32 -2.73; Mo 3.00 0.80 -2.70; Mo 4.37 7.67 -2.69; Mo 5.20 2.13 -2.68; O 1.33 4.99 -1.49; O 3.37 9.18 -1.37; O 4.14 3.72 -1.36; O 0.72 13.46 -1.23; O 3.31 14.31 -1.19; O 0.63 8.34 -1.16; Hf 5.06 14.98 -0.05; Zr 2.44 7.65 -0.03; Zr 2.43 12.71 -0.02; Hf 5.07 10.00 -0.01; Zr 2.57 2.53 0.02; Hf 5.12 4.99 0.09; O 0.79 1.59 0.60; O 3.40 5.97 0.66; O 3.40 11.02 0.68; Hf 0.03 12.56 17.58; Zr 2.77 0.08 17.59; Hf 0.14 7.66 17.59; Hf 0.19 2.64 17.60; Zr 2.71 9.99 17.60; Zr 2.84 4.79 17.69; O 2.14 2.01 17.92; O 4.76 0.76 17.96; O 0.76 10.71 18.03; O 3.35 11.87 18.06; O 4.11 6.25 18.14; O 1.48 6.30 18.51; W 2.13 2.23 20.01; W 4.91 0.75 20.01; W 0.74 10.41 20.03; W 3.20 11.85 20.09; W 1.33 7.70 20.18; W 1.54 4.93 20.19; W 4.08 6.33 20.21; W 4.45 3.57 20.21; W 3.66 9.06 20.22; W 0.27 13.21 20.35; W 2.61 14.56 20.35"}}, "polarised_downwards": {"outcome": "It stays polar, with 101% of the bulk's polarisation across its middle.", "between_the_outermost_cation_planes_A": 17.64, "barriers_at_the_bottom_and_top_eV": {"HSE06's edges on r²SCAN+rVV10's line-up": {"for_electrons": [2.01, 1.94], "for_holes": [3.75, 3.82]}, "r²SCAN+rVV10": {"for_electrons": [1.59, 1.52], "for_holes": [3.01, 3.09]}, "PBEsol": {"for_electrons": [1.36, 1.28], "for_holes": [2.68, 2.76]}, "LDA": {"for_electrons": [1.3, 1.22], "for_holes": [2.68, 2.76]}, "RPBE": {"for_electrons": [1.42, 1.34], "for_holes": [2.73, 2.81]}, "TASK": {"for_electrons": [1.91, 1.83], "for_holes": [3.43, 3.5]}, "PBEsol_on_a_finer_k-mesh": {"for_electrons": [1.37, 1.29], "for_holes": [2.66, 2.74]}}, "upward_field_in_the_film_MV_per_cm": {"r²SCAN+rVV10": -0.4, "PBEsol": -0.5, "LDA": -0.5, "RPBE": -0.5, "TASK": -0.4}, "r²SCAN+rVV10_in_the_middle": {"upward_polarisation_of_its_structure_at_no_field_uC_per_cm2": -55.3, "upward_displacement_field_uC_per_cm2": -55.5, "strain_across_the_film_percent": -0.1}, "r²SCAN+rVV10_cation_planes_from_the_bottom": {"height_A": [0.0, 2.5, 5.02, 7.55, 10.07, 12.6, 15.14, 17.64], "cations'_offset_above_their_layer's_anions_A": [null, -0.29, -0.3, -0.29, -0.29, -0.29, -0.28, null], "that_offset_in_the_bulk_A": [-0.29, -0.29, -0.29, -0.29, -0.29, -0.29, -0.29, -0.29], "states_at_the_Fermi_level_per_eV_and_cation": [0.15, 0.0082, 0.0006, 4.2e-05, 2.5e-05, 0.0003, 0.0062, 0.092], "cations'_mean_Bader_charge_e": [2.27, 2.66, 2.67, 2.67, 2.67, 2.67, 2.67, 2.44]}, "r²SCAN+rVV10_interfaces": {"bottom": {"outermost_cations_to_the_electrode's_first_plane_A": 2.57, "that_plane's_buckling_A": 0.35, "outermost_non-metals'_heights_beyond_those_cations_A": {"O": [0.27, 0.39, 0.47, 0.78, 0.82, 1.11]}, "contacts_from_the_film_to_the_electrode": [{"pair": "O–Mo", "per_nm2": 11.4, "shortest_and_mean_A": [2.12, 2.18]}, {"pair": "Hf–Mo", "per_nm2": 13.9, "shortest_and_mean_A": [2.8, 3.26]}, {"pair": "Zr–Mo", "per_nm2": 13.9, "shortest_and_mean_A": [2.8, 3.19]}], "Bader_charge_of_the_electrode's_nearer_half_e_per_nm2": 0.24, "outermost_non-metals'_mean_Bader_charges_e": {"O": -1.26}, "search": "PET-MAD relaxed 192 structures, and DFT tried 4. In J/m² over the chosen one they had 0.17, 0.00, 0.04, 0.03 in r²SCAN+rVV10, roughly, and -0.03, 0.00, 0.01, 0.01 on PET-MAD."}, "top": {"outermost_cations_to_the_electrode's_first_plane_A": 2.79, "that_plane's_buckling_A": 0.26, "outermost_non-metals'_heights_beyond_those_cations_A": {"O": [1.12, 1.2, 1.22, 1.37, 1.37, 1.48]}, "contacts_from_the_film_to_the_electrode": [{"pair": "O–W", "per_nm2": 18.9, "shortest_and_mean_A": [2.07, 2.18]}, {"pair": "Zr–W", "per_nm2": 13.9, "shortest_and_mean_A": [2.93, 3.41]}, {"pair": "Hf–W", "per_nm2": 15.1, "shortest_and_mean_A": [2.94, 3.51]}], "Bader_charge_of_the_electrode's_nearer_half_e_per_nm2": 3.24, "outermost_non-metals'_mean_Bader_charges_e": {"O": -1.26}, "search": "PET-MAD relaxed 192 structures, and DFT tried 4. In J/m² over the chosen one they had 0.00, 0.03, 0.17, 0.12 in r²SCAN+rVV10, roughly, and 0.00, 0.02, 0.07, 0.10 on PET-MAD."}}, "r²SCAN+rVV10_structure": {"formula": "O96Hf24Zr24Mo44W11", "cell_A": [[5.245, 0.0, 0.0], [0.005, 15.105, 0.0], [-2.325, -5.49, 31.681]], "only_these_atoms_are_printed": "those from 0.7 Å inside the outermost cations' planes to 3.7 Å outside", "atoms_x_y_z_A": "Mo 2.76 0.47 -2.76; Mo 5.17 1.85 -2.73; Mo 0.84 11.48 -2.60; Mo 1.17 8.72 -2.57; Mo 3.76 10.12 -2.56; Mo 1.50 6.01 -2.56; Mo 2.14 3.21 -2.55; Mo 3.88 7.36 -2.53; Mo 0.45 14.17 -2.51; Mo 4.48 4.69 -2.44; Mo 3.18 12.78 -2.41; O 3.97 1.02 -1.11; O 3.73 8.73 -0.82; O 3.44 3.56 -0.78; O 1.08 8.94 -0.47; O 0.59 14.29 -0.39; O 3.18 13.13 -0.27; Zr 2.47 10.28 -0.08; Zr 2.49 5.20 -0.06; Hf 5.16 7.41 -0.04; Hf 5.10 12.47 0.01; Zr 2.47 15.02 0.05; Hf 4.95 2.38 0.13; O 1.85 4.07 16.95; O 1.85 9.12 16.97; O 4.47 13.51 17.02; Hf 0.13 10.09 17.55; Zr 2.70 12.58 17.61; Hf 0.17 5.07 17.65; Hf 0.20 0.10 17.68; Zr 2.81 7.45 17.68; Zr 2.83 2.40 17.68; O 4.65 6.74 18.77; O 1.95 0.79 18.84; O 4.56 1.65 18.86; O 1.05 11.40 19.01; O 1.87 5.92 19.01; O 3.87 10.15 19.12; W 0.83 7.46 20.31; W 5.21 13.01 20.33; W 2.25 14.32 20.35; W 3.71 5.86 20.37; W 4.25 3.24 20.37; W 2.78 11.62 20.38; W 0.29 10.08 20.48; W 1.35 4.52 20.49; W 3.12 8.78 20.55; W 1.83 1.96 20.57; W 4.59 0.46 20.57"}}, "run_times": ["r²SCAN+rVV10 relaxation of the film's bulk crystal in VASP (12 atoms): 974 s on 32 vCPUs (AMD EPYC).", "r²SCAN+rVV10, PBEsol, LDA, RPBE, TASK band edges of the film's bulk crystal in VASP (12 atoms): 110 s on 32 vCPUs (AMD EPYC).", "HSE06 band edges of the film's bulk crystal in VASP (12 atoms): 2,856 s on 32 vCPUs (AMD EPYC).", "r²SCAN+rVV10 Berry phases and PBEsol optical permittivity of the film's bulk crystal in VASP (12 atoms): 1,084 s on 32 vCPUs (AMD EPYC).", "r²SCAN+rVV10 relaxation of an electrode's bulk crystal in VASP (2 atoms): 164 s on 16 vCPUs (AMD EPYC).", "search for an interface's structure with the learned potential PET-MAD, 4 runs (127 atoms): 643 to 1,125 s each on 32 vCPUs (AMD EPYC, Intel Xeon).", "first relaxation of a capacitor with the learned potential PET-MAD, 18 runs (163 to 199 atoms): 13 to 33 s each on 8 vCPUs (AMD EPYC, Intel Xeon).", "r²SCAN+rVV10 relaxation of a capacitor in VASP, with steps from PET-MAD, 18 runs (163 to 199 atoms): 1,521 to 6,074 s each on 32 vCPUs (AMD EPYC, Intel Xeon).", "r²SCAN+rVV10 single point of a capacitor in VASP, with Bader charges by critic2, 3 runs (199 atoms): 1,500 to 2,532 s each on 32 vCPUs (AMD EPYC, Intel Xeon).", "PBEsol, LDA, RPBE single points of a capacitor in VASP, 3 runs (199 atoms): 2,089 to 3,097 s each on 32 vCPUs (AMD EPYC, Intel Xeon).", "PBEsol single point of a capacitor in VASP, 3 runs (199 atoms): 1,321 to 2,279 s each on 32 vCPUs (AMD EPYC).", "r²SCAN+rVV10 single point of a capacitor with spin in VASP, 3 runs (199 atoms): 2,247 to 4,545 s each on 32 vCPUs (AMD EPYC, Intel Xeon).", "TASK single point of a capacitor in VASP, 3 runs (199 atoms): 1,544 to 3,344 s each on 32 vCPUs (AMD EPYC).", "r²SCAN+rVV10 band edges and Berry phase of a crystal that repeats the film's middle in VASP, 3 runs (12 atoms): 83 to 101 s each on 32 vCPUs (AMD EPYC)."]}